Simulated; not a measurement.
{"formula": "RhCu5", "space_group": "Cmmm", "property": "orbital make-up of the electronic states", "method": {"name": "r²SCAN, with Löwdin's projections of the states", "program": "our DFT code", "known_error": "In our tests on 61 crystals, our DFT code and VASP agreed within 0.05 eV on a centre and 1 point on a share nine times in ten, but another choice of orbitals often changes a share by 10 to 60% of itself, and typically moves a centre by 0.1 eV, or by 0.3 for an early metal's d and 0.7 for a metal's p."}, "notes": ["Our DFT code projects the states on free atoms' orbitals, made orthogonal by Löwdin's method, and our own script averages over energy, so counts and shares are approximate.", "A shell's centre is the mean energy of the middle 80% of its filled states, over all its element's atoms, and its marks are the means around their 10% and 90% points. Its count includes its share of the bonds, so a formally empty shell has one too.", "Energies are from the Fermi level, and states are counted down to −12 eV. A shell may have gaps between its marks, so its centre is a mean and needn't be a level. Weight in a distant band can pull a mark far out, and the centre too.", "Densities of states are of both spins, and are converged to about 5%, except beside narrow peaks and in dips. Those at the Fermi level are averaged over about 0.1 eV, so beside a steep edge they take in its tail.", "The rest of the states lies in shells that aren't named, such as most elements' outer s, or in no orbital, as between the atoms. Most metals' empty p shells aren't projected on, so their neighbours' counts and shares take in part of that weight."], "values": {"filled_shells": {"Rh 4d": {"electrons_per_atom": 8.7, "centre_eV": -2.18, "lower_mark_eV": -4.8, "upper_mark_eV": -0.5}, "Cu 3d": {"electrons_per_atom": 9.8, "centre_eV": -2.76, "lower_mark_eV": -4.3, "upper_mark_eV": -1.3}}, "states_at_the_fermi_level_per_eV_per_atom": 0.43, "mean_states_per_eV_per_atom_in_ranges_from_the_fermi_level": {"−1.5 to 0 eV": 1.18, "−0.3 to 0 eV": 0.52, "0 to 0.3 eV": 0.4, "0 to 1.5 eV": 0.29}, "shares_at_the_fermi_level_percent": {"Rh 4d": 35, "Cu 3d": 31, "the rest": 34}, "states_at_the_fermi_level_per_eV_per_atom_of_its_element": {"Rh 4d": 0.9, "Cu 3d": 0.16}}, "structure": {"cell": {"a": 3.695, "b": 10.633, "c": 3.635}, "sites": [["Rh", "2a", 0, 0, 0], ["Cu", "2c", 0.5, 0, 0.5], ["Cu", "4i", 0, 0.3305, 0], ["Cu", "4j", 0, 0.1695, 0.5]], "relaxed_in": "r²SCAN", "starting_structure": "a calculated one from the Alexandria database"}, "ground_state": {"method": "r²SCAN", "program": "our DFT code", "energy_above_hull_meV_per_atom": 14, "magnetic_order": "none"}, "notes_on_the_results": {"notes": ["Within 1.5 eV of the Fermi level the density of states, per eV and atom and averaged over about 0.1 eV, is highest (2.02) at the lower end of that range. Within 1.5 eV of the Fermi level it is lowest (0.22) at +1.05 eV."]}, "run_times": {"this_property": ["Our DFT code, r²SCAN single point with density of states (6 atoms, 10×10×10 k-mesh, 6,498-point k-mesh for the density of states): 25 s on 16 vCPUs (AMD EPYC)."]}}